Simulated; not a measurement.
{"formula": "TiIrZnGa", "space_group": "F-43m", "property": "Bader charges", "method": {"name": "r²SCAN, with Bader's analysis of the density", "program": "our DFT code", "known_error": "In our tests on over 100 crystals, our DFT code's and VASP's mean charges of an element differed by 0.01 e in the median, and by about 0.3 e at most, in perchlorates, where our DFT code's match a calculation with all the electrons."}, "notes": ["A Bader charge is not an oxidation state: in a salt it's usually smaller, and in an alloy it also counts how the atoms share the space.", "Our own script averages the atoms' charges, and gives any maximum of the density on a bond between two like atoms of a non-metal or metalloid to those atoms.", "The values leave out spin–orbit coupling.", "The remaining notes are on the crystal's structure and ground state.", "In an intermetallic compound, boride, carbide or silicide of a transition metal, the gap in r²SCAN can be too wide as well as too narrow."], "structure": {"cell": {"a": 6.123}, "sites": [["Ti", "4a", 0, 0, 0], ["Ir", "4c", 0.25, 0.25, 0.25], ["Zn", "4d", 0.75, 0.75, 0.75], ["Ga", "4b", 0.5, 0.5, 0.5]], "relaxed_in": "r²SCAN", "starting_structure": "a calculated one from the Alexandria database"}, "values": {"mean_charges_e": {"Ti": 1.4, "Ir": -1.83, "Zn": 0.13, "Ga": 0.29}, "mean_basin_volumes_Å3": {"Ti": 9.6, "Ir": 22.5, "Zn": 12.5, "Ga": 12.8}}, "ground_state": {"method": "r²SCAN", "program": "our DFT code", "energy_above_hull_meV_per_atom": 88, "magnetic_order": "none"}, "run_times": {"this_property": ["Our DFT code, r²SCAN single point with Bader charges (4 atoms, 9×9×9 k-mesh): 9 s on 4 vCPUs (AMD EPYC)."]}}